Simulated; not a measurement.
{"formula": "Ca2B6O11", "space_group": "P2_1/c", "property": "doping limits", "method": {"name": "r²SCAN supercells of the charged native defects, at one k-point, corrected for their size, and set against HSE06's band edges", "program": "VASP 6.6.1, with our DFT code for the band edges and the permittivity, and pydefect 0.10.1 for the correction", "known_error": "Where two crystals' limits differed by 0.75 eV or more, the one with the lower value had reached the higher measured carrier density in 26 of 26 p-type pairs, mostly against three oxides, and 36 of 47 n-type ones, and in wide gaps the limits can be too hopeful by 0.7 eV or more."}, "notes": ["The limits are from vacancies of Ca, B and O; interstitial Ca, B and O; the antisites O on Ca, O on B, Ca on O and B on O. Of the sites of B and O, only three each were calculated. Net charges are in brackets, with any spin. With its electrons paired, each is taken at its usual charges, or, if it has none, at growing charges of both signs, up to one that is too great for it, and beyond 4 only as far as its ions' full charges lead. Unpaired electrons are tried where one of those states has a level for them. A listed state needn't be the defect's stable one anywhere in the gap, and at a high charge may include carriers that the host traps beside it. The supercell has 76 atoms, and its images lie 8.6 Å apart. There, at one mean-value k-point, away from Γ, VASP relaxed 131 defect structures with PBEsol, and then, with r²SCAN, each defect's best at each charge that it held. A relaxation stops, often at its first step in the second functional, once it is predicted to gain under 4 meV more in the first or 8 meV in the second, and that gain is counted. One that runs out of steps may have up to 50 meV left. The size correction (after Kumagai and Oba) uses a static permittivity of 6.6 to 7.3 by axis.", "A limit is the Fermi level at which the first of these native defects costs nothing, and says nothing of whether a dopant dissolves or is shallow.", "The remaining notes are on the crystal's structure and ground state.", "The gap in r²SCAN is typically 20 to 30% too narrow, by our tests."], "caution": "Some of these results are doubtful; see the notes after them.", "values": {"host_band_gap_eV": 7.52, "p_type_limit_above_valence_band_eV": 1.1, "n_type_limit_below_conduction_band_eV": 2.13, "growth_for_these_limits": "the best for each doping", "are_only_lower_bounds": true}, "structure": {"cell": {"a": 8.568, "b": 10.724, "c": 8.631, "beta": 111.31}, "sites": [["Ca", "4e", 0.0251, 0.0085, 0.2814], ["Ca", "4e", 0.4157, 0.1615, 0.6406], ["B", "4e", 0.0092, 0.2495, 0.9881], ["B", "4e", 0.196, 0.237, 0.3073], ["B", "4e", 0.24, 0.6157, 0.6212], ["B", "4e", 0.2852, 0.6554, 0.1006], ["B", "4e", 0.287, 0.0635, 0.9599], ["B", "4e", 0.4163, 0.08, 0.267], ["O", "4e", 0.0709, 0.1988, 0.1543], ["O", "4e", 0.0803, 0.6527, 0.6261], ["O", "4e", 0.1142, 0.6351, 0.0287], ["O", "4e", 0.1437, 0.195, 0.4448], ["O", "4e", 0.2199, 0.5506, 0.463], ["O", "4e", 0.2239, 0.1241, 0.8075], ["O", "4e", 0.326, 0.5352, 0.7647], ["O", "4e", 0.3458, 0.7264, 0.6376], ["O", "4e", 0.362, 0.1803, 0.3462], ["O", "4e", 0.3983, 0.5582, 0.1378], ["O", "4e", 0.3997, 0.1189, 0.0959]], "relaxed_in": "r²SCAN", "starting_structure": "a calculated one from the Materials Project"}, "ground_state": {"method": "r²SCAN", "program": "our DFT code", "energy_above_hull_meV_per_atom": 0, "magnetic_order": "none"}, "notes_on_the_results": {"notes": ["Aligned by the mean electrostatic potential, HSE06's valence-band top lies 0.86 eV below r²SCAN's, and its conduction-band bottom 0.35 eV above r²SCAN's, whose gap is 6.31 eV with the supercell's settings. The chemical potentials are bounded by the crystal's competing phases, calculated in our DFT code with r²SCAN at 0 K, and by O₂ at 1000 K and 1 bar, with free energies from CODATA and the NIST-JANAF tables. Any lower form of its own formula is ignored.", "p-type limit: 1.10 eV, counted from the valence-band top into the gap. With the Fermi level there, the O vacancy (2+) costs nothing. This is in the growth that favours p-type doping most, with chemical potentials, counted from the elements at 0 K, of −6.59 eV for Ca, −4.83 eV for B and −1.10 eV for O, in equilibrium with O₂ gas at 1000 K and 1 bar and solid CaB₄O₇ from the Materials Project.", "In that growth, with the Fermi level at the valence-band top, the formation energies, in the order in which the donors would pin it, are −2.21 eV for the O vacancy (2+), −1.18 eV for interstitial Ca (2+), −0.85 eV for interstitial B (3+), −0.74 eV for Ca on O (4+), 1.58 eV for B on O (5+), 2.01 eV for Ca on O (3+, spin 1/2), 2.88 eV for B on O (4+, spin 1/2), 3.20 eV for B on O (3+), 2.20 eV for interstitial B (2+, spin 1/2), 1.79 eV for the O vacancy (+, spin 1/2), 4.26 eV for Ca on O (2+), 4.81 eV for O on Ca (2+), 5.94 eV for B on O (2+, spin 1/2), 3.70 eV for interstitial Ca (+, spin 1/2), 4.54 eV for O on Ca (+, spin 1/2), 4.87 eV for O on B (+), 8.31 eV for B on O (+) and 9.13 eV for Ca on O (+, spin 1/2). Where a defect costs more at a greater charge, by these energies it never takes that charge with the Fermi level in the gap. Around the O vacancy (2+), its 2 nearest B (at first 1.43 Å away) move about 0.45 Å outwards.", "n-type limit: 2.13 eV, counted from the conduction-band bottom into the gap. With the Fermi level there, the Ca vacancy (2−) costs nothing. This is in the growth that favours n-type doping most, with chemical potentials, counted from the elements at 0 K, of −3.05 eV for Ca, −0.16 eV for B and −4.29 eV for O, in equilibrium with solid CaB₂O₄ from the Materials Project and solid B₆O from the Materials Project.", "In that growth, with the Fermi level at the conduction-band bottom, the formation energies, in the order in which the acceptors would pin it, are −4.27 eV for the Ca vacancy (2−), −3.11 eV for interstitial O (2−), −4.61 eV for the B vacancy (3−), −5.88 eV for O on Ca (4−), −2.33 eV for O on Ca (3−, spin 1/2), −0.51 eV for O on B (4−, spin 1/2), −0.31 eV for B on O (3−), −0.19 eV for the B vacancy (2−, spin 1/2), 0.23 eV for B on O (2−, spin 1/2), 0.87 eV for O on B (3−), 0.82 eV for interstitial O (−, spin 1/2), 2.40 eV for O on Ca (2−), 4.71 eV for Ca on O (3−, spin 1/2), 4.29 eV for O on B (2−, spin 1/2), 2.28 eV for B on O (−), 2.48 eV for the Ca vacancy (−, spin 1/2), 6.43 eV for Ca on O (2−), 6.52 eV for Ca on O (−, spin 1/2), 7.02 eV for O on Ca (−, spin 1/2) and 8.84 eV for O on B (−). For O on B (5−), a lower form of Ca on O (2−), Ca on O (4−) and a lower form of Ca on O (3−, spin 1/2) there is only a rough estimate from PBEsol, by which each would pin the Fermi level later. Around the Ca vacancy (2−), its 8 nearest O (at first 2.34 to 2.72 Å away) move about 0.1 Å outwards, and its 2 nearest B (at first 2.83 Å away) move about 0.1 Å inwards.", "HSE06 often falls short in a gap this wide. DD-RSH-CAM, a hybrid whose exact exchange follows the crystal's screening in r²SCAN, puts the band edges 10.0 eV apart, by our DFT code and without spin–orbit coupling. In oxides that is often 0.5 eV or more too wide. With its edges in place of HSE06's, the same defects would give a p-type limit of 2.86 eV and an n-type limit of 2.82 eV. That can't be trusted across so large a difference, but the limits from HSE06 are probably too hopeful.", "O on Ca (4+), O on Ca (3+), O on B (3+) and O on B (2+) are left out, since each doesn't hold that charge here, and takes electrons from the valence band or from distant atoms. Ca on O (5−) is left out, since it doesn't hold that charge here, and gives electrons to the conduction band or to distant atoms. Whether a defect holds a charge was tested only in PBEsol or r²SCAN, so a state that is left out might be held with the Fermi level between r²SCAN's band edge and HSE06's. A hole or an electron in a wide orbital that is made of a band's own states is taken to move with that band's edge from r²SCAN to HSE06. The formation energies above include that change, which is 0.86 eV for the Ca vacancy (−, spin 1/2)."]}, "run_times": {"this_property": ["Our DFT code, r²SCAN single point (76 atoms, 16 k-points): 23 s on 16 vCPUs (Intel Xeon).", "Our DFT code, HSE06 single point (76 atoms, 8 k-points): 2.4 min on 32 vCPUs (Intel Xeon).", "Our DFT code, r²SCAN single point with band energies (76 atoms, 36 k-points, bands at 4 k-points): 23 s on 16 vCPUs (Intel Xeon).", "Our DFT code, r²SCAN DFPT Γ-point phonons, permittivity and Born charges with their ground state (76 atoms, 16 k-points, further k-points of its own for the field's response): 12 min on 16 vCPUs (Intel Xeon).", "pydefect, finite-size charge corrections, 170 runs: 1 to 4 s each on 4 vCPUs, summing to 7.4 min.", "Our DFT code, r²SCAN DFPT permittivity and Born charges with their ground state (76 atoms, 16 k-points, further k-points of its own for the field's response): 58 s on 16 vCPUs (AMD EPYC).", "Our DFT code, RPA@r²SCAN dielectric matrix at one q-point with its ground state (76 atoms, 1 k-point, 3,082 empty bands, 100 eV screening cutoff): 6.0 min on 16 vCPUs (Intel Xeon).", "Our DFT code, DD-RSH-CAM single point (76 atoms, 8 k-points): 6.1 min on 32 vCPUs (Intel Xeon).", "Its runs, timed or not, include those on the perfect crystal, and any on an element, but not those behind its hull of competing phases."]}}